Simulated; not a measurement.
{"formula": "Sr2Pb2SmCu3O8", "space_group": "P4/mmm", "property": "band gap and magnetic moments under pressure", "method": {"name": "r²SCAN, from cells of slightly less and more volume with the shape and atoms relaxed, at 0 K", "program": "our DFT code", "known_error": "In our tests of r²SCAN on nine mostly stiff crystals without moments, the gap's dE/d ln V was on average 1.0 eV from the measured one and its dE/dP 7 meV per GPa, though a soft crystal's error per GPa can be many times that, and those tests say nothing of a magnet's slopes; none of those tests used our PAW files with 4f in the core."}, "notes": ["With 4f held in the core, the band edges are those of the other electrons, and the real crystal may have a 4f level between them.", "The slopes leave out spin–orbit coupling, which can change them.", "The remaining notes are on the crystal's structure and ground state.", "Sm is calculated as trivalent, with its 4f electrons held in the core, so their moment and levels are left out. Its PAW file is pslibrary's, regenerated with an added f projector that was set by agreement with VASP.", "r²SCAN binds monovalent Cu in oxides too weakly against divalent Cu and the metal, by about 0.1 eV for each Cu atom in our test against measurement. So it makes Cu₂O unstable against CuO and Cu, though the real one is stable. Sm's empty 4f level may really lie below the conduction band, and narrow the gap.", "The ground state's values with spin–orbit coupling are our DFT code's without it, plus the changes that VASP finds in r²SCAN, since our DFT code can't add it with our PAW files that hold 4f electrons in the core.", "r²SCAN can choose the wrong magnetic order, or give one to a crystal that really has none."], "caution": "Some of these results are doubtful; see the notes after them.", "structure": {"cell": {"a": 3.823, "c": 15.836}, "sites": [["Sr", "2g", 0, 0, 0.2217], ["Pb", "2h", 0.5, 0.5, 0.3875], ["Sm", "1a", 0, 0, 0], ["Cu", "1b", 0, 0, 0.5], ["Cu", "2h", 0.5, 0.5, 0.1066], ["O", "2g", 0, 0, 0.3838], ["O", "2h", 0.5, 0.5, 0.2516], ["O", "4i", 0, 0.5, 0.0957]], "relaxed_in": "r²SCAN", "starting_structure": "a calculated one from the Materials Project"}, "values": {"gap_slope_with_pressure_meV_per_GPa": -1.8, "gap_slope_with_log_volume_eV": 0.2, "least_direct_gap_slope_with_log_volume_eV": -3.13, "log_moment_slope_with_log_volume": 0.28, "hydrostatic_bulk_modulus_GPa": 112}, "ground_state": {"method": "r²SCAN", "program": "our DFT code", "energy_above_hull_meV_per_atom": 10, "band_gap_eV": 0.47, "band_gap_with_spin_orbit_eV": 0.43, "magnetic_order_without_4f_moments": "antiferromagnetic"}, "notes_on_the_results": {"notes": ["With 2% less and more volume (steps of 0.02 in ln V), and the shape and atoms relaxed, in the same magnetic order, the pressure changes by +2.35 and −2.14 GPa, which is a bulk modulus of 112 GPa. Each 1% of volume changes a by 0.30% and c by 0.39%.", "The r²SCAN gap changes by −5 meV when squeezed and by +3 meV when stretched, so dE/d ln V is 0.20 eV and dE/dP is −1.8 meV per GPa.", "The least direct gap changes by +59 meV when squeezed and by −66 meV when stretched, so its dE/d ln V is −3.13 eV and its dE/dP is 27.9 meV per GPa.", "The integral of the spin density's size, which is 0.09 μB per atom, changes by −0.58% when squeezed and by +0.53% when stretched, so d ln m/d ln V is 0.28.", "Its elastic constants didn't settle whether the structure is mechanically stable, and these results are for it with its symmetry kept.", "A slope of under 1 eV in the volume is within the method's error, so even its sign is unsure.", "The remaining notes are on the crystal's structure and ground state.", "The ground state's band edges weren't searched for again with spin–orbit coupling, so its gap with that may be too wide.", "Without a U, the gap in r²SCAN of a compound with moments on an open d shell can be several times too narrow."]}, "run_times": {"this_property": ["Our DFT code, r²SCAN relaxation in a fixed cell, 5 runs (32 atoms, 100 k-points, spin-polarised): from 29 s (1 step) to 75 s (5 steps) on 16 vCPUs (AMD EPYC), summing to 4.5 min.", "Our DFT code, r²SCAN single point with band energies, 3 runs (32 atoms, 100 k-points, spin-polarised): from 44 s (bands at 22 k-points) to 48 s (bands at 32 k-points) on 16 vCPUs (AMD EPYC), summing to 2.3 min.", "Together these used 1.8 vCPU-hours."]}}